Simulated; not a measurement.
{"formula": "Ti3Cu4", "space_group": "I4/mmm", "property": "optical response and colour of a metal", "method": {"name": "r²SCAN", "program": "dft", "known_error": "In our tests on 21 metals, its reflectance near 633 nm missed the measured one by 4 percentage points in the median, but by 19 to 28 in copper, TiN and AuAl₂, and in an earlier test by 38 in VN."}, "notes": ["The spectrum is that of independent particles, without local fields or spin–orbit coupling. The free electrons' damping isn't calculated, but taken as 0.1 eV. The transitions between bands are smeared by 0.1 eV, and their lifetimes, which would smooth peaks and dips, are left out.", "A reflectance is a flat surface's at normal incidence, and the colour is that of its mirror reflection in daylight. They and ε are means over polarisations. The film is free-standing and has that mean ε, and the sunlight is AM1.5G. The sphere is far smaller than the wavelength, and a value for a range is a mean over photon energy. The dip is the lowest clear local minimum from 390 to 750 nm, and its place is only rough.", "r²SCAN puts the filled d bands of Cu too high, so any transitions from them begin too low, in a true metal by some tenths of an eV. These are the figures of the magnetic order that is given, and can change much with that order. The plasma energy and colour can be far off if the moments are false.", "The lowest plasmon is taken as the first energy at which ε₁ rises through zero with an ε₂ under 2, or under 5 if that zero is sharp. The strongest peak of energy loss can lie far higher. Over 8 eV ε₁ often grazes zero, so the plasmon can be many eV wide, and another zero could have counted. Its energy hasn't been tested against measurement.", "The remaining notes are on the crystal's structure and ground state.", "r²SCAN can give a metal moments that are too large, or that the real one lacks, and can choose the wrong order."], "caution": "The crystal's structure or ground state is in some doubt; see the notes after the results.", "structure": {"cell": {"a": 3.113, "c": 19.793}, "sites": [["Ti", "2a", 0, 0, 0], ["Ti", "4e", 0, 0, 0.293], ["Cu", "4e", 0, 0, 0.1342], ["Cu", "4e", 0, 0, 0.4295]], "relaxed_in": "r²SCAN", "starting_structure": "a measured one from the Crystallography Open Database"}, "values": {"unscreened_plasma_energy_of_free_electrons_eV": 3.29, "least_unscreened_plasma_energy_over_polarisations_eV": 1.83, "polarisation_of_plasmon_and_onset": "across c", "lowest_plasmon_eV": 14.67, "interband_onset_eV": null, "reflectance_percent": {"450 nm": 48, "550 nm": 58, "633 nm": 56, "650 nm": 56}, "permittivity_at_633_nm": {"ε1": 3.6, "ε2": 25}, "dip_in_reflectance": {"wavelength_nm": 400, "reflectance_percent": 44}, "interband_ε2": {"0.5 eV": 22, "0.75 eV": 18, "1 eV": 30, "1.25 eV": 26, "1.5 eV": 32, "2 eV": 26, "3 eV": 13, "5 eV": 9.7}, "colour_CIELAB": {"L*": 80, "a*": -3, "b*": 8, "C*": 9}, "sunlight_absorbed_by_an_opaque_piece_percent": 45, "daylight_through_a_10_nm_film_percent": 19, "width_of_hyperbolic_range_eV": 0.0, "absorption_of_a_small_sphere_in_water_um2_per_um3": {"400 to 700 nm": 14, "700 to 1350 nm": 3.8}, "mean_interband_ε2_from_800_to_2500_nm": 25}, "ground_state": {"method": "r²SCAN", "program": "dft", "energy_above_hull_meV_per_atom": 0, "magnetic_order": "antiferromagnetic", "kind_of_order_is_decided_in_this_method": false}, "notes_on_the_results": {"notes": ["The free electrons' plasma energy is 3.29 eV (3.8 across c and 1.8 along c). The plasmon is given for light polarised across c, where the crystal conducts best. That polarisation's ε₁ first rises through zero at 0.73 eV, but with an ε₂ of 19 that is too damped to count as a plasmon. The lowest zero that is sharp, or has little loss, is the plasmon at 14.67 eV.", "Up to 8 eV, the mean ε₂ of the transitions between bands has local peaks of 34 at 1.6 eV and 19 at 3.9 eV. For light polarised across c, the ε₂ of the transitions between bands is already over 1 at 0.3 eV, the lowest energy that is looked at, so no onset is given. A clear window, in which it stays under 1 just above the plasmon, is looked for only where the plasmon lies under 5 eV.", "At 633 nm, by axis, ε is 6.0 + 25i across c and −1.3 + 26i along c. Depending on the polarisation, it reflects 54% across c and 59% along c, a contrast of 5 points.", "The absorption of a small sphere of it in water has no strong, clear peak between 0.5 and 5 eV, but rises to 56 μm² per μm³ by 5 eV. The sphere's plasmon needs ε₁ near −3.5 and a small ε₂.", "From 1.69 eV to 2.15 eV, ε₁ is negative for one polarisation and positive for another, and that is the widest of several such stretches. But to count as hyperbolic it has to be larger in size than ε₂ in both, and no such range is 0.05 eV wide. Within that stretch it comes nearest at 1.80 eV, where ε is 4.8 + 25i across c and −3.1 + 32i along c.", "The remaining notes are on the crystal's structure and ground state.", "The magnetic order is undecided, since the lowest states are too close to rank with confidence."]}, "run_times": {"this_property": ["r²SCAN single point with independent-particle optics (14 atoms, 512 k-points, 90 empty bands, spin-polarised): 34 min on 16 vCPUs (AMD EPYC)."]}}